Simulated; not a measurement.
{"series": "Ions by the loss of OiPr from BHₙ(OiPr), in the gas", "what_changes": "the number of H ligands, n", "about": "These values are gathered from the members' own records, and the series may have further members that aren't given here. A pair of members is compared in the methods that have both. The methods disagree on it if two put it in opposite orders, each by more than any stated margin, and it's otherwise too close to tell if one is within that margin. Signs are counted likewise. A percentage is null where the mean size is within the margin. Agreement between methods doesn't show that they're right.", "quantities": [{"quantity": "the threshold at 0 K of dissociative attachment, with the electron on what is lost, in eV", "methods_and_checks": ["A threshold is the least energy that an electron has to bring for the parts at rest, with no barrier or resonance calculated, and a negative one means that the step gives out energy. Single points in PySCF, in a triple-zeta basis with diffuse functions (quadruple zeta for CCSD(T)), on ωB97X-D3(BJ) structures, with a shared spin–orbit shift and, unless the value is vertical, zero-point energy. A member may never have been made. Each ion has the lowest form that any start reached. Other isomers weren't searched for, and may lie lower. Thresholds of attachment aren't checked against measurements."], "members": [{"member": "e⁻ + B(OiPr) → B + OiPr⁻", "ωB97M-V": 4.68, "PBE0-D3(BJ)": 4.58, "r²SCAN-D4": 4.47, "B2GP-PLYP-D3(BJ)": 4.54, "CCSD(T)": 4.46}, {"member": "e⁻ + BH(OiPr) → BH + OiPr⁻", "ωB97M-V": 3.37, "PBE0-D3(BJ)": 3.73, "r²SCAN-D4": 3.81, "B2GP-PLYP-D3(BJ)": 3.52, "CCSD(T)": 3.25}, {"member": "e⁻ + BH2(OiPr) → BH2 + OiPr⁻", "ωB97M-V": 4.37, "PBE0-D3(BJ)": 4.25, "r²SCAN-D4": 4.08, "B2GP-PLYP-D3(BJ)": 4.26, "CCSD(T)": 4.28}], "agreement": {"margin": 0.05, "all methods": {"on_each_member's_sign": {"agree": 3, "disagree": 0}, "on_each_pair's_order": {"agree": 3, "disagree": 0}}, "PBE0-D3(BJ) against ωB97M-V": {"on_each_member's_sign": {"agree": 3, "disagree": 0}, "on_each_pair's_order": {"agree": 3, "disagree": 0}, "mean_difference": 0.0467, "mean_absolute_difference_as_percent_of_the_mean_size": 4.7, "mean_absolute_difference_in_changes_between_members_as_percent_of_their_mean_size": 36.6}, "r²SCAN-D4 against ωB97M-V": {"on_each_member's_sign": {"agree": 3, "disagree": 0}, "on_each_pair's_order": {"agree": 3, "disagree": 0}, "mean_difference": -0.02, "mean_absolute_difference_as_percent_of_the_mean_size": 7.6, "mean_absolute_difference_in_changes_between_members_as_percent_of_their_mean_size": 55.7}, "B2GP-PLYP-D3(BJ) against ωB97M-V": {"on_each_member's_sign": {"agree": 3, "disagree": 0}, "on_each_pair's_order": {"agree": 3, "disagree": 0}, "mean_difference": -0.0333, "mean_absolute_difference_as_percent_of_the_mean_size": 3.2, "mean_absolute_difference_in_changes_between_members_as_percent_of_their_mean_size": 22.1}, "CCSD(T) against ωB97M-V": {"on_each_member's_sign": {"agree": 3, "disagree": 0}, "on_each_pair's_order": {"agree": 3, "disagree": 0}, "mean_difference": -0.143, "mean_absolute_difference_as_percent_of_the_mean_size": 3.5, "mean_absolute_difference_in_changes_between_members_as_percent_of_their_mean_size": 9.9}}}, {"quantity": "the threshold at 0 K of dissociative ionisation, in eV", "methods_and_checks": ["A threshold is the least energy that an electron has to bring for the parts at rest, with no barrier or resonance calculated, and a negative one means that the step gives out energy. Single points in PySCF, in a triple-zeta basis with diffuse functions (quadruple zeta for CCSD(T)), on ωB97X-D3(BJ) structures, with a shared spin–orbit shift and, unless the value is vertical, zero-point energy. A member may never have been made. Each ion has the lowest form that any start reached. Other isomers weren't searched for, and may lie lower. The check that follows covers only the members that are marked as within it. On 16 measured thresholds of dissociative ionisation (of halomethanes, three hydrides and three carbonyls), ωB97M-V is off by a mean of 0.25 eV (2.1%), which passes the limit of 3% that was set beforehand, as do its trends."], "members": [{"member": "e⁻ + B(OiPr) → B⁺ + OiPr + 2 e⁻", "ωB97M-V": 14.65, "PBE0-D3(BJ)": 14.85, "r²SCAN-D4": 14.9, "B2GP-PLYP-D3(BJ)": 14.78, "CCSD(T)": 14.52}, {"member": "e⁻ + BH(OiPr) → BH⁺ + OiPr + 2 e⁻", "ωB97M-V": 14.83, "PBE0-D3(BJ)": 14.89, "r²SCAN-D4": 14.84, "B2GP-PLYP-D3(BJ)": 14.81, "CCSD(T)": 14.86}, {"member": "e⁻ + BH2(OiPr) → BH2⁺ + OiPr + 2 e⁻", "ωB97M-V": 14.25, "PBE0-D3(BJ)": 14.3, "r²SCAN-D4": 14.3, "B2GP-PLYP-D3(BJ)": 14.25, "CCSD(T)": 14.32}], "agreement": {"margin": 0.05, "all methods": {"on_each_member's_sign": {"agree": 3, "disagree": 0}, "on_each_pair's_order": {"agree": 2, "disagree": 1}}, "PBE0-D3(BJ) against ωB97M-V": {"on_each_member's_sign": {"agree": 3, "disagree": 0}, "on_each_pair's_order": {"agree": 2, "disagree": 0, "too_close_to_tell": 1}, "mean_difference": 0.103, "mean_absolute_difference_as_percent_of_the_mean_size": 0.7, "mean_absolute_difference_in_changes_between_members_as_percent_of_their_mean_size": 25.9}, "r²SCAN-D4 against ωB97M-V": {"on_each_member's_sign": {"agree": 3, "disagree": 0}, "on_each_pair's_order": {"agree": 2, "disagree": 1}, "mean_difference": 0.103, "mean_absolute_difference_as_percent_of_the_mean_size": 0.7, "mean_absolute_difference_in_changes_between_members_as_percent_of_their_mean_size": 41.4}, "B2GP-PLYP-D3(BJ) against ωB97M-V": {"on_each_member's_sign": {"agree": 3, "disagree": 0}, "on_each_pair's_order": {"agree": 2, "disagree": 0, "too_close_to_tell": 1}, "mean_difference": 0.0367, "mean_absolute_difference_as_percent_of_the_mean_size": 0.3, "mean_absolute_difference_in_changes_between_members_as_percent_of_their_mean_size": 25.9}, "CCSD(T) against ωB97M-V": {"on_each_member's_sign": {"agree": 3, "disagree": 0}, "on_each_pair's_order": {"agree": 3, "disagree": 0}, "mean_difference": -0.01, "mean_absolute_difference_as_percent_of_the_mean_size": 0.5, "mean_absolute_difference_in_changes_between_members_as_percent_of_their_mean_size": 34.5}}}, {"quantity": "the threshold at 0 K of dissociative attachment, with the electron on what remains, in eV", "methods_and_checks": ["A threshold is the least energy that an electron has to bring for the parts at rest, with no barrier or resonance calculated, and a negative one means that the step gives out energy. Single points in PySCF, in a triple-zeta basis with diffuse functions (quadruple zeta for CCSD(T)), on ωB97X-D3(BJ) structures, with a shared spin–orbit shift and, unless the value is vertical, zero-point energy. A member may never have been made. Each ion has the lowest form that any start reached. Other isomers weren't searched for, and may lie lower. Thresholds of attachment aren't checked against measurements."], "members": [{"member": "e⁻ + B(OiPr) → B⁻ + OiPr", "ωB97M-V": 6.08, "PBE0-D3(BJ)": 5.74, "r²SCAN-D4": 5.57, "B2GP-PLYP-D3(BJ)": 6.1, "CCSD(T)": 6.04}, {"member": "e⁻ + BH(OiPr) → BH⁻ + OiPr", "ωB97M-V": 4.95, "PBE0-D3(BJ)": 4.98, "r²SCAN-D4": 4.95, "B2GP-PLYP-D3(BJ)": 5.15, "CCSD(T)": 4.98}, {"member": "e⁻ + BH2(OiPr) → BH2⁻ + OiPr", "note": "The singlet of BH2⁻ lies too close to its triplet to be sure of its spin.", "ωB97M-V": 5.82, "PBE0-D3(BJ)": 5.47, "r²SCAN-D4": 5.27, "B2GP-PLYP-D3(BJ)": 5.89, "CCSD(T)": 5.85}], "agreement": {"margin": 0.05, "all methods": {"on_each_member's_sign": {"agree": 3, "disagree": 0}, "on_each_pair's_order": {"agree": 3, "disagree": 0}}, "PBE0-D3(BJ) against ωB97M-V": {"on_each_member's_sign": {"agree": 3, "disagree": 0}, "on_each_pair's_order": {"agree": 3, "disagree": 0}, "mean_difference": -0.22, "mean_absolute_difference_as_percent_of_the_mean_size": 4.3, "mean_absolute_difference_in_changes_between_members_as_percent_of_their_mean_size": 33.6}, "r²SCAN-D4 against ωB97M-V": {"on_each_member's_sign": {"agree": 3, "disagree": 0}, "on_each_pair's_order": {"agree": 3, "disagree": 0}, "mean_difference": -0.353, "mean_absolute_difference_as_percent_of_the_mean_size": 6.3, "mean_absolute_difference_in_changes_between_members_as_percent_of_their_mean_size": 48.7}, "B2GP-PLYP-D3(BJ) against ωB97M-V": {"on_each_member's_sign": {"agree": 3, "disagree": 0}, "on_each_pair's_order": {"agree": 3, "disagree": 0}, "mean_difference": 0.0967, "mean_absolute_difference_as_percent_of_the_mean_size": 1.7, "mean_absolute_difference_in_changes_between_members_as_percent_of_their_mean_size": 15.9}, "CCSD(T) against ωB97M-V": {"on_each_member's_sign": {"agree": 3, "disagree": 0}, "on_each_pair's_order": {"agree": 3, "disagree": 0}, "mean_difference": 0.00667, "mean_absolute_difference_as_percent_of_the_mean_size": 0.6, "mean_absolute_difference_in_changes_between_members_as_percent_of_their_mean_size": 6.2}}}]}